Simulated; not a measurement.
{"material": "amorphous SiO₂/largely crystalline HfO₂ with an oxide layer of 75% Sn and 25% Ga", "family": "dipole layers between amorphous silica and largely crystalline hafnia", "design": {"dopant": "Sn", "codopant": "Ga", "share": 25}, "added_cations_1e14_per_cm2": {"Ga": 1.81, "Sn": 5.44}, "method": "Learned potentials made this structure. NEP89 quenched the two films, and PET-MAD relaxed them, and then, with every mass set to 25 u, melted the middle of the stack at 5000 K, held it at 3200 K for 4.5 ps, cooled it to 1400 K in 9 ps and then to 100 K, and relaxed it. r²SCAN at 500 eV (PAW, Γ point, dipole correction) then relaxed it for up to 12 steps, towards 0.12 eV/Å. Atoms tagged 0 stayed where the potentials put them, and those tagged 2 moved as one body. The undoped stacks' and crystalline oxides' values were calculated beforehand in the DFT code, with the same PAW files. A threshold shift is the vacuum step of a blank, which is the same stack with a layer of HfO₂, less this stack's.", "check_against_measurements": "This method missed its check: for six elements, differences between mean shifts were 0.32 V off, where 0.25 was allowed and predicting no change gives 0.44. That supports a large change's direction, and not its size. The other quantities are unchecked. No measured shift was compared for Ga. No measured shift was compared for Sn.", "limits": "There is no silicon channel, gate metal or fixed charge, and the layer was put at the interface by hand. The potentials have no explicit long-range electrostatics. PET-MAD's energies favour large dipoles more than r²SCAN's do, so it probably exaggerates differences between layers. The slab's free faces can set its gap. The melt's height is fixed by an assumed volume for each oxide, which the added thickness mostly repeats.", "note": "This is one small glass. Its step scatters from glass to glass by 0.6 to 1.2 V, depending on the layer, so only the mean of many is a prediction. A state's shares are as the DFT code divides it among the atoms, and another division would give other shares.", "zero_of_the_shifts": "The blank only adds HfO₂ to HfO₂, which should shift nothing, yet its vacuum step lies 0.26 ± 0.05 V from that of the stack with no layer, for an unknown cause. So the zero of these shifts is unsure by about that much, and those from the blank were mostly more negative than the measured ones.", "threshold_shift_of_all_cells_V": {"mean": 0.114, "standard_error": 0.069, "cells": 120, "mean_from_the_stack_with_no_layer": 0.375}, "r2SCAN": {"vacuum_step_hafnia_less_silica_eV": -3.381, "slab_gap_eV": 1.891, "highest_filled_state_shares": {"Si": 0.04, "O": 0.96, "Hf": 0.0, "Sn": 0.0, "Ga": 0.0}, "lowest_empty_state_shares": {"Si": 0.01, "O": 0.56, "Hf": 0.08, "Sn": 0.33, "Ga": 0.02}, "threshold_shift_V": 1.901, "largest_force_left_eV_per_angstrom": 0.373, "dopants": {"Ga": {"effective_coordination_number": 3.85, "oxygen_bond_angstrom": 1.829, "share_of_its_oxygens_on_Si": 0.43, "share_of_its_oxygens_on_Hf": 0.29}, "Sn": {"effective_coordination_number": 4.82, "oxygen_bond_angstrom": 2.017, "share_of_its_oxygens_on_Si": 0.42, "share_of_its_oxygens_on_Hf": 0.58}}, "Si_O_Si_bridges": 40, "oxygens_on_one_Si": 16, "O_O_bonds": 0}, "structure_from_the_learned_potentials": {"cell_angstrom": [10.5, 10.5, 29.0], "elements": "Si O Si O O O O O O Si O O Si O O O Si O O O Si O O O Si O O O O O Si O Si Si Si Si Si Si O O O O O Si Si O O O Si O O Si O Si Si O O Si O Si O O O O Si O O O O O Si O O Hf O O O O O O O O Hf Hf O Hf O O Hf O O O O O O O O O Hf Hf Hf Hf Hf Hf Hf O Hf O O O O O Hf Hf Hf Hf O O O Hf O O O Hf O O O Hf O O O O O Hf Hf O O O O Hf O Hf O O Sn Sn O O Sn O O O O Ga O O Sn Sn O O O Ga O O O Sn O", "tags": "00101001100001000111111100000101000011100011011011010110011001000110111021122122111211212121211222121211122111121121221122221122221212211212122111111111111111111111111", "positions_angstrom": [[4.132, 8.754, 5.801], [2.688, 8.373, 5.099], [0.401, 8.483, 12.701], [7.721, 10.191, 6.162], [9.813, 8.353, 13.857], [3.812, 10.216, 6.409], [1.936, 1.716, 5.919], [3.408, 3.482, 9.712], [5.997, 7.872, 16.795], [5.612, 3.394, 6.513], [0.353, 2.418, 8.009], [10.269, 0.332, 6.515], [8.254, 7.881, 8.336], [9.114, 2.665, 10.188], [8.756, 3.938, 7.771], [3.432, 5.638, 8.219], [9.342, 2.672, 8.602], [2.255, 1.133, 10.71], [1.672, 5.351, 12.565], [8.751, 3.785, 12.673], [4.393, 7.95, 11.012], [5.802, 4.374, 10.675], [10.417, 4.605, 10.923], [1.547, 6.138, 9.845], [0.407, 1.832, 6.471], [3.043, 1.366, 8.188], [9.001, 9.326, 8.319], [4.945, 4.82, 6.089], [0.233, 7.231, 5.42], [7.992, 9.079, 11.838], [9.237, 6.753, 5.859], [3.403, 7.921, 9.724], [8.638, 3.799, 6.144], [2.546, 6.866, 8.844], [3.883, 5.871, 6.664], [1.753, 7.31, 5.946], [0.834, 5.867, 11.249], [10.12, 7.068, 16.627], [4.941, 1.747, 10.053], [9.83, 2.774, 5.643], [2.514, 5.866, 5.769], [5.71, 3.415, 8.117], [0.28, 2.123, 12.142], [1.333, 0.882, 12.041], [7.04, 8.724, 5.943], [4.831, 5.372, 16.976], [0.131, 7.28, 11.635], [8.46, 1.379, 8.124], [5.074, 3.366, 9.64], [8.168, 7.352, 9.806], [4.424, 7.41, 6.689], [7.307, 7.864, 11.075], [5.634, 8.903, 5.139], [5.803, 5.493, 11.892], [9.765, 3.271, 11.551], [9.16, 6.843, 7.482], [8.917, 5.226, 5.431], [3.304, 1.831, 9.714], [5.865, 8.32, 10.474], [3.354, 1.25, 6.62], [6.888, 8.104, 7.464], [7.114, 6.44, 11.838], [7.098, 3.296, 5.847], [4.581, 2.198, 6.108], [8.854, 0.055, 7.274], [0.598, 9.917, 11.955], [6.862, 8.036, 14.209], [1.863, 7.658, 7.566], [5.893, 4.834, 13.37], [4.488, 6.453, 11.702], [5.669, 1.597, 15.049], [8.114, 7.74, 5.196], [9.18, 1.539, 23.847], [9.325, 3.164, 19.818], [5.537, 3.153, 18.139], [6.372, 1.537, 23.897], [9.181, 5.042, 23.844], [8.079, 8.642, 20.062], [1.442, 3.288, 22.085], [3.937, 8.538, 23.848], [3.222, 7.304, 18.07], [2.896, 10.428, 18.29], [1.68, 8.759, 18.453], [10.476, 10.286, 23.474], [10.316, 5.978, 15.386], [4.107, 3.315, 19.712], [3.932, 1.544, 23.843], [5.256, 1.565, 20.027], [7.809, 1.539, 22.374], [7.424, 6.615, 18.604], [3.973, 6.787, 21.888], [5.249, 8.325, 19.858], [9.187, 8.54, 23.847], [1.589, 4.208, 15.748], [0.398, 3.608, 18.678], [3.929, 5.042, 23.848], [6.37, 5.037, 23.898], [3.966, 3.295, 21.888], [4.035, 6.638, 19.846], [5.226, 6.788, 23.474], [8.768, 1.244, 16.099], [2.56, 5.04, 22.372], [4.129, 7.329, 16.32], [9.157, 6.78, 19.687], [4.203, 10.287, 19.796], [6.692, 3.289, 22.084], [10.478, 6.788, 23.469], [8.945, 3.218, 15.448], [7.381, 5.317, 15.916], [0.445, 10.337, 18.242], [2.747, 1.648, 20.221], [9.218, 3.287, 21.89], [10.363, 4.003, 16.71], [1.443, 1.642, 18.519], [7.808, 5.039, 22.373], [6.691, 1.546, 18.54], [9.22, 10.287, 21.89], [1.122, 5.039, 23.895], [1.789, 8.064, 13.529], [9.502, 10.283, 19.651], [1.121, 1.538, 23.901], [6.378, 8.54, 23.899], [6.695, 10.288, 22.082], [5.221, 3.289, 23.472], [5.738, 10.266, 18.369], [8.015, 1.519, 20.19], [6.696, 6.79, 22.087], [5.228, 10.287, 23.472], [1.445, 10.289, 22.085], [3.971, 10.285, 21.891], [4.42, 2.577, 15.383], [9.221, 6.79, 21.887], [8.52, 4.983, 20.301], [2.564, 8.54, 22.374], [2.558, 1.539, 22.374], [3.918, 9.078, 12.048], [2.954, 3.051, 17.993], [1.448, 6.79, 22.08], [0.053, 1.491, 20.036], [10.472, 3.287, 23.474], [0.038, 8.301, 19.614], [7.813, 8.539, 22.375], [1.128, 8.537, 23.897], [2.75, 8.571, 20.257], [7.521, 4.006, 14.16], [3.512, 4.014, 16.269], [2.278, 0.796, 13.367], [0.978, 7.887, 16.764], [6.719, 8.544, 18.522], [8.759, 7.928, 16.612], [8.356, 0.212, 17.988], [3.329, 5.916, 15.115], [6.7, 2.253, 14.018], [7.361, 7.176, 15.641], [9.994, 5.977, 17.897], [2.862, 5.011, 20.25], [1.554, 6.183, 14.301], [6.597, 4.857, 17.896], [5.141, 0.216, 14.454], [8.647, 0.133, 14.626], [5.379, 5.149, 19.644], [8.176, 9.163, 13.635], [0.136, 1.954, 16.816], [3.412, 8.873, 15.482], [8.12, 3.352, 18.147], [3.51, 9.823, 13.78], [6.684, 1.44, 16.397]]}, "structure_after_r2SCAN": {"cell_angstrom": [10.5, 10.5, 29.0], "elements": "Si O Si O O O O O O Si O O Si O O O Si O O O Si O O O Si O O O O O Si O Si Si Si Si Si Si O O O O O Si Si O O O Si O O Si O Si Si O O Si O Si O O O O Si O O O O O Si O O Hf O O O O O O O O Hf Hf O Hf O O Hf O O O O O O O O O Hf Hf Hf Hf Hf Hf Hf O Hf O O O O O Hf Hf Hf Hf O O O Hf O O O Hf O O O Hf O O O O O Hf Hf O O O O Hf O Hf O O Sn Sn O O Sn O O O O Ga O O Sn Sn O O O Ga O O O Sn O", "tags": "00101001100001000111111100000101000011100011011011010110011001000110111021122122111211212121211222121211122111121121221122221122221212211212122111111111111111111111111", "positions_angstrom": [[4.132, 8.754, 5.801], [2.688, 8.373, 5.099], [0.219, 8.742, 12.369], [7.721, 10.191, 6.162], [9.819, 8.135, 13.666], [3.812, 10.216, 6.409], [1.936, 1.716, 5.919], [3.375, 3.51, 9.669], [5.506, 7.678, 16.746], [5.612, 3.394, 6.513], [0.353, 2.418, 8.009], [10.269, 0.332, 6.515], [8.254, 7.881, 8.336], [9.123, 2.705, 10.186], [8.756, 3.938, 7.771], [3.432, 5.638, 8.219], [9.342, 2.672, 8.602], [2.169, 1.218, 10.689], [1.192, 5.704, 12.613], [8.557, 3.742, 12.647], [4.366, 7.996, 10.996], [5.744, 4.386, 10.654], [10.059, 4.898, 10.888], [1.564, 6.105, 9.86], [0.407, 1.832, 6.471], [3.043, 1.366, 8.188], [9.001, 9.326, 8.319], [4.945, 4.82, 6.089], [0.233, 7.231, 5.42], [8.022, 8.979, 11.881], [9.237, 6.753, 5.859], [3.37, 7.954, 9.72], [8.638, 3.799, 6.144], [2.546, 6.866, 8.844], [3.883, 5.871, 6.664], [1.753, 7.31, 5.946], [0.596, 6.089, 11.133], [9.654, 6.949, 16.665], [4.888, 1.769, 10.072], [9.83, 2.774, 5.643], [2.514, 5.866, 5.769], [5.71, 3.415, 8.117], [0.322, 2.487, 12.121], [1.205, 1.129, 12.001], [7.04, 8.724, 5.943], [4.346, 5.213, 16.729], [0.054, 7.642, 11.208], [8.46, 1.379, 8.124], [5.036, 3.371, 9.611], [8.143, 7.326, 9.798], [4.424, 7.41, 6.689], [7.277, 7.822, 11.052], [5.634, 8.903, 5.139], [5.705, 5.507, 11.846], [9.645, 3.464, 11.514], [9.16, 6.843, 7.482], [8.917, 5.226, 5.431], [3.263, 1.866, 9.697], [5.856, 8.336, 10.475], [3.354, 1.25, 6.62], [6.888, 8.104, 7.464], [7.047, 6.411, 11.825], [7.098, 3.296, 5.847], [4.581, 2.198, 6.108], [8.854, 0.055, 7.274], [0.23, 10.284, 11.899], [6.695, 7.874, 14.167], [1.863, 7.658, 7.566], [5.708, 4.846, 13.334], [4.419, 6.493, 11.676], [5.28, 1.533, 15.026], [8.114, 7.74, 5.196], [8.706, 1.421, 23.835], [8.841, 3.058, 19.795], [5.09, 3.054, 18.146], [5.897, 1.419, 23.885], [8.707, 4.924, 23.832], [7.568, 8.519, 20.036], [0.967, 3.17, 22.073], [3.462, 8.42, 23.836], [2.71, 7.181, 18.031], [2.444, 10.288, 18.272], [1.195, 8.657, 18.433], [10.001, 10.168, 23.461], [9.87, 5.901, 15.408], [3.63, 3.206, 19.671], [3.457, 1.426, 23.831], [4.767, 1.446, 19.976], [7.334, 1.421, 22.362], [6.941, 6.465, 18.588], [3.498, 6.669, 21.876], [4.735, 8.192, 19.826], [8.713, 8.422, 23.835], [1.067, 3.837, 15.851], [-0.062, 3.512, 18.705], [3.454, 4.924, 23.836], [5.896, 4.919, 23.886], [3.492, 3.177, 21.876], [3.469, 6.539, 19.82], [4.751, 6.67, 23.462], [8.352, 1.103, 16.098], [2.086, 4.922, 22.36], [3.584, 7.194, 16.263], [8.656, 6.665, 19.674], [3.735, 10.175, 19.771], [6.217, 3.171, 22.072], [10.004, 6.67, 23.457], [8.536, 3.065, 15.408], [7.001, 5.169, 15.946], [-0.01, 10.236, 18.274], [2.268, 1.528, 20.217], [8.743, 3.169, 21.878], [9.869, 3.906, 16.714], [0.948, 1.555, 18.53], [7.334, 4.921, 22.361], [6.238, 1.429, 18.511], [8.746, 10.169, 21.878], [0.647, 4.921, 23.883], [1.645, 8.41, 13.191], [9.018, 10.172, 19.639], [0.647, 1.42, 23.889], [5.903, 8.422, 23.887], [6.22, 10.17, 22.07], [4.746, 3.171, 23.459], [5.309, 10.125, 18.37], [7.524, 1.411, 20.187], [6.222, 6.672, 22.075], [4.754, 10.169, 23.46], [0.97, 10.171, 22.073], [3.497, 10.167, 21.879], [4.035, 2.525, 15.336], [8.747, 6.672, 21.875], [8.032, 4.871, 20.3], [2.089, 8.422, 22.362], [2.083, 1.421, 22.362], [3.968, 9.139, 12.041], [2.518, 2.911, 17.978], [0.973, 6.672, 22.068], [-0.442, 1.382, 20.04], [9.997, 3.169, 23.462], [-0.462, 8.183, 19.578], [7.338, 8.421, 22.363], [0.654, 8.419, 23.885], [2.243, 8.447, 20.243], [7.235, 3.858, 14.059], [2.966, 3.876, 16.183], [2.112, 0.882, 13.324], [0.485, 7.844, 16.695], [6.201, 8.364, 18.489], [8.295, 7.811, 16.66], [7.921, 0.15, 17.983], [2.482, 5.928, 15.166], [6.333, 2.141, 13.976], [6.921, 7.01, 15.659], [9.568, 5.879, 17.933], [2.358, 4.886, 20.255], [0.903, 6.735, 14.223], [6.092, 4.747, 17.781], [4.785, 0.111, 14.536], [8.495, -0.135, 14.712], [4.812, 5.101, 19.478], [8.052, 8.944, 13.681], [-0.401, 1.822, 16.912], [2.979, 8.757, 15.382], [7.656, 3.263, 18.129], [3.208, 9.787, 13.696], [6.276, 1.37, 16.38]]}, "run_times": ["melt and quench of 2 cells with the learned potential PET-MAD, 64 runs (167 atoms): 2,105 to 6,058 s each on 4 vCPUs (AMD EPYC, Intel Xeon).", "r²SCAN relaxation, 128 runs (167 atoms): 113 to 1,350 s each on 16 vCPUs (AMD EPYC, Intel Xeon).", "HSE06 single point, 4 runs (167 atoms): 551 to 1,048 s each on 16 vCPUs (Intel Xeon)."]}